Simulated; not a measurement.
{"series": "Core levels of the products of the adsorption of compounds of Ta on bare W(110)", "what_changes": "the ligands", "about": "These values are gathered from the members' own records, and the series may have further members that aren't given here. A pair of members is compared in the methods that have both. The methods disagree on it if two put it in opposite orders, each by more than any stated margin, and it's otherwise too close to tell if one is within that margin. Signs are counted likewise. A percentage is null where the mean size is within the margin. Agreement between methods doesn't show that they're right.", "quantities": [{"quantity": "Ta 4f7/2 binding energy from the Fermi level, in eV", "methods_and_checks": ["Plane-wave PAW DFT in VASP 6.6.1, as the difference of total energies with and without a core hole, corrected on a surface for the hole's periodic images. Each functional takes the same structure, which r²SCAN+rVV10 in our DFT code relaxed, mostly from a learned potential's proposal. Each element's binding energies are tied to one measured line, so the functionals' agreement on their size shows little, and it's their changes between members that test them. The runs have a frozen core, and on our test molecules r²SCAN's 2p shifts of Al, Si, P and S were on average 6 to 7% larger than all-electron PySCF's, by up to 0.6 eV, and some metals' were off by as large a share or more. A small shift whose initial- and final-state parts nearly cancel can be off by a larger one. A member with unlike atoms of an element gives the sort that its note names. Unless the quantity names an element, that atom can be of another element from one member to the next, as the one that binds comes first. Outside metals each face has its own zero, its vacuum level, so a change of binding energy between faces includes that of their potentials, and spectra wouldn't show it as it stands. Members can differ in their site and coverage, and their own records have the known errors."], "members": [{"member": "TaCl5", "note": "4f7/2 of Ta in Cl4Ta, bonded to 4 Cl, and to 4 W of the surface; its sort is unchecked against measurements", "r²SCAN": 23.7, "RPBE": 23.51, "PBEsol": 23.47}, {"member": "Ta(NMe2)5", "note": "4f7/2 of Ta in C8H24N4Ta, bonded to 4 N, and to 2 W of the surface; its sort is unchecked against measurements", "r²SCAN": 23.46, "RPBE": 23.28, "PBEsol": 23.22}], "agreement": {"margin": 0.1, "all methods": {"on_each_member's_sign": {"agree": 2, "disagree": 0}, "on_each_pair's_order": {"agree": 1, "disagree": 0}}, "RPBE against r²SCAN": {"on_each_member's_sign": {"agree": 2, "disagree": 0}, "on_each_pair's_order": {"agree": 1, "disagree": 0}, "mean_difference": -0.185, "mean_absolute_difference_as_percent_of_the_mean_size": 0.8, "mean_absolute_difference_in_changes_between_members_as_percent_of_their_mean_size": 4.2}, "PBEsol against r²SCAN": {"on_each_member's_sign": {"agree": 2, "disagree": 0}, "on_each_pair's_order": {"agree": 1, "disagree": 0}, "mean_difference": -0.235, "mean_absolute_difference_as_percent_of_the_mean_size": 1.0, "mean_absolute_difference_in_changes_between_members_as_percent_of_their_mean_size": 4.2}}}, {"quantity": "shift of the named atom's line from the free molecule's, in eV", "methods_and_checks": ["Plane-wave PAW DFT in VASP 6.6.1, as the difference of total energies with and without a core hole, corrected on a surface for the hole's periodic images. Each functional takes the same structure, which r²SCAN+rVV10 in our DFT code relaxed, mostly from a learned potential's proposal. Each element's binding energies are tied to one measured line, so the functionals' agreement on their size shows little, and it's their changes between members that test them. The runs have a frozen core, and on our test molecules r²SCAN's 2p shifts of Al, Si, P and S were on average 6 to 7% larger than all-electron PySCF's, by up to 0.6 eV, and some metals' were off by as large a share or more. A small shift whose initial- and final-state parts nearly cancel can be off by a larger one. A member with unlike atoms of an element gives the sort that its note names. Unless the quantity names an element, that atom can be of another element from one member to the next, as the one that binds comes first. Outside metals each face has its own zero, its vacuum level, so a change of binding energy between faces includes that of their potentials, and spectra wouldn't show it as it stands. Members can differ in their site and coverage, and their own records have the known errors."], "members": [{"member": "TaCl5", "note": "4f7/2 of Ta in Cl4Ta, bonded to 4 Cl, and to 4 W of the surface; counted from free TaCl5's Ta bonded to 5 Cl; its sort is unchecked against measurements", "r²SCAN": -5.23, "RPBE": -5.1, "PBEsol": -4.86}, {"member": "Ta(NMe2)5", "note": "4f7/2 of Ta in C8H24N4Ta, bonded to 4 N, and to 2 W of the surface; counted from free Ta(NMe2)5's Ta bonded to 5 N; its sort is unchecked against measurements", "r²SCAN": -1.0, "RPBE": -1.05, "PBEsol": -0.77}], "agreement": {"margin": 0.1, "all methods": {"on_each_member's_sign": {"agree": 2, "disagree": 0}, "on_each_pair's_order": {"agree": 1, "disagree": 0}}, "RPBE against r²SCAN": {"on_each_member's_sign": {"agree": 2, "disagree": 0}, "on_each_pair's_order": {"agree": 1, "disagree": 0}, "mean_difference": 0.04, "mean_absolute_difference_as_percent_of_the_mean_size": 2.9, "mean_absolute_difference_in_changes_between_members_as_percent_of_their_mean_size": 4.3}, "PBEsol against r²SCAN": {"on_each_member's_sign": {"agree": 2, "disagree": 0}, "on_each_pair's_order": {"agree": 1, "disagree": 0}, "mean_difference": 0.3, "mean_absolute_difference_as_percent_of_the_mean_size": 9.6, "mean_absolute_difference_in_changes_between_members_as_percent_of_their_mean_size": 3.3}}}, {"quantity": "shift from the substrate's own line, of a surface atom that the species has changed, in eV", "methods_and_checks": ["Plane-wave PAW DFT in VASP 6.6.1, as the difference of total energies with and without a core hole, corrected on a surface for the hole's periodic images. Each functional takes the same structure, which r²SCAN+rVV10 in our DFT code relaxed, mostly from a learned potential's proposal. Each element's binding energies are tied to one measured line, so the functionals' agreement on their size shows little, and it's their changes between members that test them. The runs have a frozen core, and on our test molecules r²SCAN's 2p shifts of Al, Si, P and S were on average 6 to 7% larger than all-electron PySCF's, by up to 0.6 eV, and some metals' were off by as large a share or more. A small shift whose initial- and final-state parts nearly cancel can be off by a larger one. A member with unlike atoms of an element gives the sort that its note names. Unless the quantity names an element, that atom can be of another element from one member to the next, as the one that binds comes first. Outside metals each face has its own zero, its vacuum level, so a change of binding energy between faces includes that of their potentials, and spectra wouldn't show it as it stands. Members can differ in their site and coverage, and their own records have the known errors."], "members": [{"member": "TaCl5", "note": "4f7/2 of surface W bonded to 10 W, and to Cl and Ta of the species; its sort is unchecked against measurements", "r²SCAN": -0.04, "RPBE": -0.02, "PBEsol": -0.01}, {"member": "Ta(NMe2)5", "note": "4f7/2 of surface W bonded to 10 W, and to N of the species; its sort is unchecked against measurements", "r²SCAN": -0.15, "RPBE": -0.16, "PBEsol": -0.16}], "agreement": {"margin": 0.1, "all methods": {"on_each_member's_sign": {"agree": 1, "disagree": 0, "too_close_to_tell": 1}, "on_each_pair's_order": {"agree": 1, "disagree": 0}}, "RPBE against r²SCAN": {"on_each_member's_sign": {"agree": 1, "disagree": 0, "too_close_to_tell": 1}, "on_each_pair's_order": {"agree": 1, "disagree": 0}, "mean_difference": 0.005, "mean_absolute_difference_as_percent_of_the_mean_size": null, "mean_absolute_difference_in_changes_between_members_as_percent_of_their_mean_size": 27.3}, "PBEsol against r²SCAN": {"on_each_member's_sign": {"agree": 1, "disagree": 0, "too_close_to_tell": 1}, "on_each_pair's_order": {"agree": 1, "disagree": 0}, "mean_difference": 0.01, "mean_absolute_difference_as_percent_of_the_mean_size": null, "mean_absolute_difference_in_changes_between_members_as_percent_of_their_mean_size": 36.4}}}]}